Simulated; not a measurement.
{"formula": "PmPdSbO6", "space_group": "P-31c", "property": "refractive index and optical absorption", "method": {"name": "r²SCAN by independent particles, moved to HSE06's gap, without excitons, local fields, phonons or spin–orbit coupling", "program": "our DFT code", "known_error": "We have no test with 4f electrons held in the core, and in our tests on 54 other crystals with direct gaps over 1.2 eV, it missed the refractive index measured below the gap by 3% on average."}, "notes": ["If p, d or f levels of Sb form a band edge, spin–orbit coupling mixes them, which can brighten a weak or forbidden transition, though not one that parity forbids. The 4f electrons of Pm are held in the core, so every transition from or to them is missing, and the real crystal can absorb light below these onsets.", "If this gap lies between the filled and the empty d levels of Pd, excitations within that shell can absorb light far below it.", "The onsets share the error of HSE06's gap. We have no test on such crystals, and in our tests on nine compounds of Pd, Pt or Ir without moments, none an oxide, fluoride or chloride, HSE06 missed the measured gap by 0.3 eV on average, either way.", "Coordinates of k are in the reciprocal axes of the conventional cell.", "The remaining notes are on the crystal's structure and ground state.", "Pm is calculated as trivalent, with its 4f electrons held in the core, so their moment and levels are left out. Its PAW file is pslibrary's, regenerated with an added f projector that was set by agreement with VASP.", "The gap in r²SCAN is usually too narrow, but the 4f levels that are left out, above all Pr's and Tb's, can really lie inside a wide gap, and make the real one narrower still.", "The ground state's values with spin–orbit coupling are our DFT code's without it, plus the changes that VASP finds in r²SCAN, since our DFT code can't add it with our PAW files that hold 4f electrons in the core."], "values": {"refractive_index_at_long_wavelengths": 2.17, "electronic_permittivity": 4.71, "refractive_index_at_589_nm": 2.26, "refractive_index_at_589_nm_by_polarisation": {"across c": 2.31, "along c": 2.16}, "birefringence_at_long_wavelengths": 0.129, "birefringence_at_589_nm": 0.152, "abbe_number": 17, "onset_of_direct_absorption_at_1_per_μm_eV": 3.68, "onset_above_band_gap_eV": 0.08, "onset_of_direct_absorption_at_10_per_μm_eV": 3.86, "direct_absorption_at_589_nm_per_μm": 0, "efficiency_of_an_ideal_solar_cell_0.5_μm_thick_by_direct_absorption_percent": 0.7}, "structure": {"cell": {"a": 5.213, "c": 10.138}, "sites": [["Pm", "2b", 0, 0, 0], ["Pd", "2c", "1/3", "2/3", 0.25], ["Sb", "2d", "2/3", "1/3", 0.25], ["O", "12i", 0.0012, 0.3637, 0.6418]], "relaxed_in": "r²SCAN", "starting_structure": "a calculated one from the Alexandria database"}, "ground_state": {"method": "r²SCAN", "program": "our DFT code", "energy_above_hull_meV_per_atom": 0, "magnetic_order_without_4f_moments": "none"}, "notes_on_the_results": {"notes": ["Every transition is moved up by 1.37 eV, which makes the least direct gap 3.61 eV, as in HSE06. That is also its band gap, to within 0.02 eV.", "The transition across r²SCAN's least direct gap, at a point near k = (0.25, 0.25, 0.5), is forbidden or nearly so: its Kane energy 2|p|²/m is under 0.01 eV. The first transition at that point whose mean Kane energy is 1 eV or more lies 2.10 eV higher.", "The polarisations' onsets lie close together: their spread, from where one reaches 1 per μm to where all do, is 0.03 eV.", "Up to 11 eV, the mean ε₂, smoothed by 0.1 eV, has peaks of 5.5 at 5.3 eV, 6.2 at 6.3 eV and 3.5 at 8.9 eV."]}, "run_times": {"this_property": ["Our DFT code, HSE06 single point with band energies (18 atoms, 48 k-points, bands at 6 k-points): 3.1 min on 16 vCPUs (Intel Xeon).", "Our DFT code, r²SCAN single point with independent-particle optics (18 atoms, 75 k-points, 153 bands, k·p interpolation between the k-points): 66 s on 4 vCPUs (Intel Xeon).", "Our DFT code, r²SCAN single point with independent-particle optics (18 atoms, 75 k-points, 1 k-point for the optics, 46 empty bands): 23 s on 4 vCPUs (Intel Xeon).", "Together these used 55 vCPU-minutes."]}}